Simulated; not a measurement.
{"formula": "WNi4", "space_group": "I4/m", "property": "Raman spectrum", "method": {"name": "harmonic modes at Γ, from force constants by perturbation theory in r²SCAN", "program": "The DFT code, with our own scripts for the modes and their symmetries", "known_error": "In our tests on 8 metals, half of 23 measured Raman lines were met within 2.1%, but three were 13 to 15% off."}, "notes": ["The lines' areas aren't calculated.", "The k-points can move a metal's low modes far: in our tests a denser mesh raised one by half in one metal, and made a large imaginary one real in another.", "The values leave out spin–orbit coupling."], "caution": "Some of these results are doubtful; see the notes after them.", "values": {"lines_allowed_by_symmetry": 5, "strongest_line_cm-1": null, "strongest_line_percent_of_area": null, "strongest_line_efficiency_1e-9_per_cm_per_sr": null, "total_efficiency_1e-9_per_cm_per_sr": null, "lines": [{"frequency_cm-1": 219, "symmetry": "Bg", "kinetic_energy_and_motion": "Ni 100%"}, {"frequency_cm-1": 221, "symmetry": "Ag", "kinetic_energy_and_motion": "Ni 100%"}, {"frequency_cm-1": 246, "symmetry": "Eg", "kinetic_energy_and_motion": "Ni 100%"}, {"frequency_cm-1": 266, "symmetry": "Ag", "kinetic_energy_and_motion": "Ni 100%"}, {"frequency_cm-1": 270, "symmetry": "Bg", "kinetic_energy_and_motion": "Ni 100%"}], "optical_modes_by_where_symmetry_allows_them": {"Raman": "2Ag + 2Bg + Eg", "infrared": "Au + 2Eu", "neither Raman nor infrared": "Bu"}}, "structure": {"cell": {"a": 5.685, "c": 3.514}, "sites": [["W", "2a", 0, 0, 0], ["Ni", "8h", 0.1989, 0.4006, 0]], "relaxed_in": "r²SCAN", "starting_structure": "a measured one from the Crystallography Open Database"}, "ground_state": {"method": "r²SCAN", "program": "dft", "energy_above_hull_meV_per_atom": 0, "magnetic_order": "none"}, "notes_on_the_results": {"notes": ["In r²SCAN the crystal has no gap, so any laser would be in resonance.", "A separate calculation of its harmonic spectrum, by frozen waves, found no imaginary mode at its own wavevectors."]}, "run_times": {"this_property": ["r²SCAN DFPT Γ-point phonons with their ground state (5 atoms, 1,440 k-points): 6.6 min on 16 vCPUs (AMD EPYC)."]}}